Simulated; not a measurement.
{"formula": "BaLa7Mn8O24", "space_group": "Pm-3m", "property": "Bader charges", "method": {"name": "r²SCAN+U (U = 1.7 eV on Mn), with Bader's analysis of the density", "program": "our DFT code", "known_error": "In our tests on over 100 crystals, our DFT code's and VASP's mean charges of an element differed by 0.01 e in the median, and by about 0.3 e at most, in perchlorates, where our DFT code's match a calculation with all the electrons."}, "notes": ["A Bader charge is not an oxidation state: in a salt it's usually smaller, and in an alloy it also counts how the atoms share the space.", "Our own script averages the atoms' charges, and gives any maximum of the density on a bond between two like atoms of a non-metal or metalloid to those atoms.", "Electrons between the atoms, as in an electride, count as an atom's unless the density has a maximum there.", "The remaining notes are on the crystal's structure and ground state.", "r²SCAN+U can choose the wrong magnetic order, or give one to a crystal that really has none."], "caution": "The crystal's structure or ground state is in some doubt; see the notes after the results.", "values": {"mean_charges_e": {"Ba": 1.56, "La": 2.18, "Mn": 1.83, "O": -1.31}, "mean_basin_volumes_Å3": {"Ba": 20.4, "La": 17.7, "Mn": 7.0, "O": 11.5}}, "structure": {"cell": {"a": 7.814}, "sites": [["Ba", "1a", 0, 0, 0], ["La", "1b", 0.5, 0.5, 0.5], ["La", "3c", 0, 0.5, 0.5], ["La", "3d", 0.5, 0, 0], ["Mn", "8g", 0.2509, 0.2509, 0.2509], ["O", "12i", 0, 0.2584, 0.2584], ["O", "12j", 0.5, 0.2521, 0.2521]], "relaxed_in": "r²SCAN+U (U = 1.7 eV on Mn)", "starting_structure": "a calculated one from the Open Quantum Materials Database"}, "ground_state": {"method": "r²SCAN+U", "program": "our DFT code", "energy_above_hull_meV_per_atom": 21, "magnetic_order": "ferromagnetic", "kind_of_order_is_decided_in_this_method": false}, "notes_on_the_results": {"notes": ["The remaining notes are on the crystal's structure and ground state.", "The search of magnetic orders also led to another form, with space group P4/mmm and 11.99 Å³ per atom, which is 5 meV per atom lower, and which the energy above the hull doesn't count.", "The Mn ions lie on a symmetry axis and, by a rough count from the net moment, may have their d level partly filled, and no run started from a Jahn–Teller distortion that alternates from ion to ion. So r²SCAN+U could have missed a gap that needs such a distortion, or an order of the orbitals or charges.", "The crystal comes out as a metal with its U, which suits insulators: a U favours moments, and an order of charges or orbitals that would open a gap can be missed."]}, "run_times": {"this_property": ["Our DFT code, r²SCAN+U single point with Bader charges (40 atoms, 256 k-points, spin-polarised): 2.0 min on 16 vCPUs (Intel Xeon)."]}}